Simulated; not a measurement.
{"formula": "K2Ca(CO3)2", "space_group": "R-3m", "property": "the elastic constants, and the bulk, shear and Young's moduli", "method": {"name": "small strains, starting from the crystal as relaxed in PBEsol", "program": "our DFT code", "run_in": "PBEsol", "as_run": ["Our DFT code strained the relaxed crystal, in PBEsol."], "by_quantity": ["bulk modulus: PBEsol, Hill's mean"], "in_general": "The cell is strained slightly along each independent direction, its atoms are relaxed, and the elastic constants are read from the stresses, in the ground state's own method and magnetic order. The moduli are Hill's means for a dense polycrystal at 0 K. They say how a perfect crystal gives at first, and nothing of when it yields or breaks. Our DFT code, VASP or ABINIT gives the forces and stresses, and our own scripts fit the constants to them. Outside our DFT code they also relax the atoms, and they correct VASP's stress for its cutoff."}, "notes": ["Our DFT code strained the relaxed crystal, in PBEsol."], "caution": "Some of these results are doubtful; see the notes after them.", "structure": {"cell": {"a": 5.364, "c": 18.022}, "sites": [["K", "6c", 0, 0, 0.2094], ["Ca", "3a", 0, 0, 0], ["C", "6c", 0, 0, 0.4123], ["O", "18h", 0.1391, 0.8609, 0.5873]], "relaxed_in": "PBEsol", "starting_structure": "a measured one from the Crystallography Open Database"}, "values": {"bulk_modulus_in_GPa": 49, "shear_modulus_in_GPa": 23, "Young's_modulus_in_GPa": 60}, "notes_on_the_results": {"notes": ["Elastic constants in GPa (atoms relaxed under strains of about 1%, x along a and y in the plane of a and b): C₁₁ = 120, C₁₂ = 38.2, C₁₃ = 28.3, C₃₃ = 50.6, C₄₄ = 13.5, C₁₄ = −5.6.", "A polycrystal, by Hill's mean: bulk modulus 48.6 GPa, shear modulus 23.1 GPa, Young's modulus 59.7 GPa, Poisson's ratio 0.30. The crystal is so anisotropic that the mean is only a rough guide, since Reuss's and Voigt's bounds put the shear modulus between 19.4 and 26.8 GPa."]}, "run_times": {"this_calculation": ["Our DFT code, PBEsol relaxation in a fixed cell for the elastic constants, 4 runs (11 atoms, 196 k-points, 6 steps): 5 to 6 s each on 16 vCPUs (AMD EPYC), summing to 23 s.", "Our DFT code, PBEsol relaxation in a fixed cell for the elastic constants (11 atoms, 196 k-points, 1 step): 4 s on 4 vCPUs (AMD EPYC).", "Together these used 6.4 vCPU-minutes."]}}